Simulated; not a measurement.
{"formula": "Ag3SeF8", "space_group": "C222", "property": "surface energy and work function", "of": {"face": "(1 1 1)", "terminations": ["F, with F at 0.59 Å and Ag at 0.79 Å beneath it as cut", "F, with F at 0.64 Å and Se at 0.73 Å beneath it as cut"]}, "method": {"name": "r²SCAN on a slab", "program": "dft"}, "notes": ["The cut breaks 5.7 Ag–F (2.24 to 2.45 Å) and 1.9 Se–F (1.93 Å) bonds per nm², for the two new faces together.", "The slab's two sides differ, so its energy and stress are their means, and any pair of numbers is in the order of the terminations.", "The slab is bare and stoichiometric. A learned potential (PET-OMat) chose its cut and starting positions, from which r²SCAN relaxed it, with its middle held.", "The remaining notes are on the crystal's structure and ground state.", "Without a U, r²SCAN can turn an insulating oxide or halide with moments into a metal.", "r²SCAN can give a metal moments that are too large, or that the real one lacks, and can choose the wrong order."], "caution": "Some of these results are doubtful; see the notes after them.", "values": {"mean_surface_energy_J_per_m2": null, "work_function_eV": null}, "structure": {"cell": {"a": 5.577, "b": 10.938, "c": 6.91}, "sites": [["Ag", "2a", 0, 0, 0], ["Ag", "4k", 0.25, 0.25, 0.7607], ["Se", "2d", 0, 0, 0.5], ["F", "4g", 0, 0.1954, 0], ["F", "4h", 0, 0.1817, 0.5], ["F", "8l", 0.2373, 0.0118, 0.7028]], "relaxed_in": "r²SCAN", "starting_structure": "a calculated one from the Alexandria database", "slab": {"atoms": 72, "thickness_A": 12.1, "surface_cell": {"a": 6.14, "b": 17.06, "gamma": 93.6}}}, "ground_state": {"method": "r²SCAN", "program": "dft", "energy_above_hull_meV_per_atom": 112, "magnetic_order": "antiferromagnetic", "kind_of_order_is_decided_in_this_method": false}, "notes_on_the_results": {"notes": ["More than 3.5 Å below the face, neighbouring atoms move 0.5 Å against each other as the slab relaxes, so it may no longer be a piece of this crystal. The relaxed slab lies lower in energy than the crystal. So its figures are unreliable, and none is given as a value.", "The remaining notes are on the crystal's structure and ground state.", "The magnetic order is undecided, since the lowest states are too close to rank with confidence.", "The ground state's Fermi level lies about 0.2 eV below a gap of about 2.8 eV, with 2 holes between them for every 24 atoms."], "on_the_method": {"known_error": "None applies, since it gives no value."}}, "run_times": {"this_property": ["The learned potential PET-OMat, first guess at the structure, which DFT may not use (24 atoms): 15 s on 4 vCPUs (AMD EPYC).", "The learned potential PET-OMat, screening and relaxations of candidate slabs, 4 runs: from 3.5 min (at most 96 atoms, 1 face) to 12 min (at most 96 atoms, 12 faces) on 16 vCPUs, summing to 26 min.", "r²SCAN relaxation in a fixed cell, 7 runs (spin-polarised, cell with vacuum): from 2.4 min (24 atoms, 42 k-points, 7 steps) to 49 min (72 atoms, 18 k-points, 19 steps) on 16 vCPUs (Intel Xeon), summing to 2.8 h.", "r²SCAN single point, 11 runs (spin-polarised): from 1.7 min (48 atoms, 250 k-points) to 15 min (72 atoms, 36 k-points, cell with vacuum) on 16 vCPUs, summing to 58 min.", "Together these used 67 vCPU-hours.", "These runs were for 6 cuts of its faces together."]}}